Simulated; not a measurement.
{"formula": "CaAlF5", "space_group": "C2/c", "property": "core-level shift in X-ray photoemission", "of": {"line": "F 1s", "reference": "LiF, in space group 225"}, "method": {"name": "r²SCAN without spin–orbit coupling, with a core electron taken out of one atom in a supercell of 56 atoms, and the valence electrons relaxed (ΔSCF). Our own script subtracts the reference crystal's result", "program": "VASP 6.6.1, with our DFT code and pydefect 0.10.1 for a charged supercell's images", "known_error": "We have set no line of F against a measurement. Counted from the valence band's top, O's line in four ionic oxides came out 1.1 to 1.4 eV too high in our tests, and any such error in the reference's line makes this shift too low, unless this crystal shares it."}, "notes": ["The hole leaves the supercell charged. The screening part includes a correction of +1.17 eV for its periodic images, with the electrons' permittivity of 2.0 that our DFT code gives in r²SCAN.", "Counted from the valence band's top, as the known error's measurements of such crystals are too, a shift tells as much of that top as of the atom's charge. Counted from the Fermi level, as most spectra are, the line would lie higher by up to that top's real distance from the conduction band. The top is r²SCAN's, whose error differs between kinds of state, so a small shift between two crystals with unlike tops may be the functional's.", "The reference is counted from its valence band's top, so the shift is higher than it would be from its Fermi level, by up to its gap. The reference's hole is corrected for its periodic images, and that is subtracted with it.", "The sites of F are numbered as the structure lists them, and a value without a site is the mean over its atoms.", "A positive shift is a higher binding energy than the reference's. The initial-state part is from the level's depth in the ground state, and the screening part is positive where the hole is screened less well than in the reference. Satellites, vibrations and surfaces are left out.", "The level's depth is from the crystal's own cell, and the screening part from two runs of the supercell with the same settings, with the hole and without. There the hole's atom is a species of its own, and the others may have softer PAW files.", "The reference was calculated at its measured structure.", "The remaining notes are on the crystal's structure and ground state.", "The gap of a halide in r²SCAN is typically 25 to 35% too narrow, by our tests."], "structure": {"cell": {"a": 8.722, "b": 6.311, "c": 7.324, "beta": 114.95}, "sites": [["Ca", "4e", 0, 0.4553, 0.25], ["Al", "4a", 0, 0, 0], ["F", "4e", 0, 0.0598, 0.25], ["F", "8f", 0.0123, 0.2836, 0.9725], ["F", "8f", 0.2219, 0.0188, 0.6139]], "relaxed_in": "r²SCAN", "starting_structure": "a measured one from the Crystallography Open Database"}, "values": {"binding_energy_shift_eV": 0.65, "initial_state_part_eV": 0.6, "screening_part_eV": 0.04, "binding_energy_shift_by_site_eV": {"F1": 1.42, "F2": 0.77, "F3": 0.14}, "initial_state_part_by_site_eV": {"F1": 1.34, "F2": 0.75, "F3": 0.08}, "screening_part_by_site_eV": {"F1": 0.08, "F2": 0.01, "F3": 0.05}, "counted_from": "the valence band's top", "reference_counted_from": "the valence band's top"}, "ground_state": {"method": "r²SCAN", "program": "our DFT code", "energy_above_hull_meV_per_atom": 5, "magnetic_order": "none"}, "notes_on_the_results": {"notes": ["Only the shift is given, since we have no measured line of the reference to set a scale."]}, "run_times": {"this_property": ["Our DFT code, r²SCAN DFPT permittivity and Born charges with their ground state (14 atoms, 60 k-points, further k-points of its own for the field's response): 8 s on 16 vCPUs (AMD EPYC).", "Our DFT code, r²SCAN DFPT permittivity and Born charges with their ground state (2 atoms, 8×8×8 k-mesh, further k-points of its own for the field's response): 19 s on 4 vCPUs (Intel Xeon).", "pydefect, image-charge correction, 2 runs: 2 s each on 4 vCPUs (AMD EPYC).", "Its runs, timed or not, include those on its reference."]}}